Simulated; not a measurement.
{"formula": "Ba6Bi3P", "space_group": "P2_1/c", "property": "relaxed structure and formation energy", "method": {"name": "r²SCAN+rVV10", "program": "dft"}, "notes": ["A learned potential took the relaxation's first steps, and DFT finished it. No distortion of lower symmetry was looked for, except any that an order of spins or orbitals brings, so the crystal may be unstable against one.", "The values with spin–orbit coupling rest on a further run, with no atom moved. All the others leave it out.", "The hull is built from a list of measured and predicted phases of these elements, in the same method. Most of those were relaxed by a learned potential and then loosely by DFT, which in a few left the potential's cell as it was.", "Without spin–orbit coupling, which lowers free atoms of Tl, Pb, Bi and Po, the cohesive energy is too high.", "A label such as Ba1 counts that element's sites, in the structure's order.", "The formation energy is relative to bcc Ba, rhombohedral Bi and black P (measured enthalpies usually start from red P or else from white P, which lies higher).", "Our list of phases has no other structure of this formula, so none was compared.", "Its two gaps alone don't show whether spin–orbit coupling has inverted the bands.", "Without spin–orbit coupling, the gap in r²SCAN+rVV10 of a compound of Pb, Bi or Po can be far wider than the real one, as it is in PbTe and Bi₂Te₃.", "With spin–orbit coupling a gap in r²SCAN+rVV10 is usually too narrow, unless the bands are inverted, so it needn't be nearer the real one than the gap without."], "values": {"formation_energy_eV_per_atom": -1.149, "energy_above_hull_meV_per_atom": 51, "cohesive_energy_eV_per_atom": 3.6, "band_gap_eV": 0.81, "gap_is_direct": true, "least_direct_gap_eV": 0.81, "density_g_per_cm3": 5.31, "volume_Å3_per_atom": 46.33, "magnetic_order": "none", "formation_energy_with_spin_orbit_eV_per_atom": -1.143, "band_gap_with_spin_orbit_eV": 0.54, "least_direct_gap_with_spin_orbit_eV": 0.56, "dimensions_of_bonding": 3, "is_polar": false, "nearest_neighbours_Å": {"Ba–P": 3.14, "Ba–Bi": 3.41}, "neighbours": {"Ba1": "1 P at 3.14 Å and 4 Bi at 3.46 to 4.31 Å", "Ba2": "1 P at 3.23 Å, 4 Bi at 3.42 to 4.35 Å and 4 Ba at 4.28 to 4.52 Å", "Ba3": "1 P at 3.16 Å and 3 Bi (1 at 3.41, 1 at 3.50 and 1 at 3.55 Å) [BaPBi₃, with angles of 89 to 137°]", "Bi1": "6 Ba (2 at 3.41, 2 at 3.42 and 2 at 3.46 Å) [octahedron, angles 83 to 97°]", "Bi2": "8 Ba at 3.50 to 4.35 Å", "P": "6 Ba (2 at 3.14, 2 at 3.16 and 2 at 3.23 Å) [PBa₆ octahedron, angles 84 to 96°]"}, "lowest_mixture_of_other_formulas": [{"formula": "Ba3Bi2", "space_group": "I-42d", "share_of_atoms": 0.5, "formation_energy_eV_per_atom": -1.177, "structure_is_by_analogy": true}, {"formula": "Ba3BiP", "space_group": "Pnma", "share_of_atoms": 0.5, "formation_energy_eV_per_atom": -1.223, "structure_is_by_analogy": true}], "energy_above_that_mixture_meV_per_atom": 51}, "structure": {"cell": {"a": 8.452, "b": 9.137, "c": 14.662, "beta": 125.08}, "sites": [["Ba", "4e", 0.1306, 0.1784, 0.4348], ["Ba", "4e", 0.2578, 0.6986, 0.4299], ["Ba", "4e", 0.4022, 0.069, 0.2613], ["Bi", "2a", 0, 0, 0], ["Bi", "4e", 0.221, 0.0812, 0.7491], ["P", "2d", 0.5, 0, 0.5]], "relaxed_in": "r²SCAN+rVV10", "before_relaxation": {"source": "a calculated one from the Alexandria database", "space_group": "P2_1/c", "cell": {"a": 8.526, "b": 9.219, "c": 14.849, "beta": 124.73}, "sites": [["Ba", "4e", 0.1316, 0.1773, 0.4353], ["Ba", "4e", 0.2564, 0.6996, 0.4286], ["Ba", "4e", 0.4008, 0.0671, 0.2615], ["Bi", "2a", 0, 0, 0], ["Bi", "4e", 0.219, 0.0818, 0.7482], ["P", "2d", 0.5, 0, 0.5]]}}, "notes_on_the_results": {"notes": ["The relaxed crystal is itself among the listed phases, one from Alexandria.", "No moments survive from a start with parallel spins.", "The band gap is direct, at Γ. The valence bands are as high at the zone-boundary point k = (0.5, 0.5, −0.5), to within 0.01 eV. Here k is in the reciprocal axes of the conventional cell."], "on_the_method": {"known_error": "On compounds with a large volume per atom in our tests, it missed measured formation enthalpies by 0.06 eV per atom and volumes by 1.7% on average. Its competing phases and elements may have used any of our builds. Put on one zero, their energies agreed within 0.13 meV per atom in nine of ten, but about one magnetic run in fifty ended in another state."}}, "run_times": {"relaxation_and_ground_state": ["The learned potential PET-MAD, first guess at the structure, which DFT may not use (20 atoms): 14 s on 4 vCPUs (AMD EPYC).", "r²SCAN+rVV10 single point, 2 runs (20 atoms): 9 s (18 k-points) and 15 s (12 k-points, spin-polarised) on 16 vCPUs (AMD EPYC).", "r²SCAN+rVV10 relaxation, 2 runs (20 atoms): 24 s (54 k-points, 2 steps) and 33 s (24 k-points, 7 steps) on 16 vCPUs (AMD EPYC).", "r²SCAN+rVV10 single point with band energies, 2 runs (20 atoms, 24 k-points): 25 s (bands at 27 k-points) and 43 s (bands at 78 k-points) on 16 vCPUs (AMD EPYC).", "r²SCAN+rVV10+SOC single point with band energies, 2 runs (20 atoms, 18 k-points): 38 s (bands at 12 k-points) and 53 s (with a search for the band edges over many further k-points) on 16 vCPUs (AMD EPYC).", "Together these used 65 vCPU-minutes."]}}